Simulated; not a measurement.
{"formula": "Ba2AgSi3", "space_group": "Fddd", "property": "band gap under pressure", "method": {"name": "r²SCAN, from cells of slightly less and more volume with the shape and atoms relaxed, at 0 K", "program": "dft", "known_error": "In our tests of r²SCAN on nine mostly stiff crystals without moments, the gap's dE/d ln V was on average 1.0 eV from the measured one and its dE/dP 7 meV per GPa, though a soft crystal's error per GPa can be many times that."}, "notes": ["The remaining notes are on the crystal's structure and ground state.", "In an intermetallic compound, boride, carbide or silicide of a transition metal, the gap in r²SCAN can be too wide as well as too narrow."], "caution": "Some of these results are doubtful; see the notes after them.", "structure": {"origin_choice": 2, "cell": {"a": 8.615, "b": 14.934, "c": 19.893}, "sites": [["Ba", "16g", 0.125, 0.125, 0.0006], ["Ba", "16g", 0.125, 0.125, 0.5004], ["Ag", "16f", 0.125, 0.292, 0.125], ["Si", "16f", 0.125, 0.4653, 0.125], ["Si", "32h", 0.114, 0.2953, 0.878]], "relaxed_in": "r²SCAN", "starting_structure": "a measured one from the Crystallography Open Database"}, "values": {"gap_slope_with_pressure_meV_per_GPa": 9.0, "gap_slope_with_log_volume_eV": -0.49, "least_direct_gap_slope_with_log_volume_eV": -0.84, "hydrostatic_bulk_modulus_GPa": 54.3}, "ground_state": {"method": "r²SCAN", "program": "dft", "energy_above_hull_meV_per_atom": 0, "band_gap_eV": 0.09, "magnetic_order": "none"}, "notes_on_the_results": {"notes": ["With 1% less and more volume (steps of 0.01 in ln V), and the shape and atoms relaxed, the pressure changes by +0.55 and −0.53 GPa, which is a bulk modulus of 54.3 GPa. Each 1% of volume changes a by 0.28%, b by 0.28% and c by 0.43%.", "The r²SCAN gap changes by +6 meV when squeezed and by −4 meV when stretched, so dE/d ln V is −0.49 eV and dE/dP is 9.0 meV per GPa.", "The least direct gap changes by +9 meV when squeezed and by −8 meV when stretched, so its dE/d ln V is −0.84 eV and its dE/dP is 15.4 meV per GPa.", "A slope of under 1 eV in the volume is within the method's error, so even its sign is unsure.", "The remaining notes are on the crystal's structure and ground state.", "Learned potentials relaxed some other structures of this formula and put them higher, and DFT didn't calculate them, so one may still be lower."]}, "run_times": {"this_property": ["r²SCAN relaxation in a fixed cell, 6 runs (24 atoms, 75 k-points): from 14 s (1 step) to 33 s (4 steps) on 16 vCPUs (AMD EPYC), summing to 2.4 min.", "r²SCAN single point with band energies, 3 runs (24 atoms, 45 k-points, bands at 61 k-points): 23 to 28 s each on 16 vCPUs (AMD EPYC), summing to 78 s.", "Together these used 60 vCPU-minutes."]}}